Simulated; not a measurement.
{"material": "monolayer ZrS₃ on Ti(10-11)", "family": "contacts to monolayer semiconductors", "design": {"channel": "ZrS3", "contact": "Ti", "face": "(10-11)"}, "system": "monolayer ZrS₃ on Ti(10-11)", "channel": "ZrS₃", "contact": "Ti", "contact_structure": "hcp", "contact_face": "(10-11)", "method": "One unstrained sheet on a slab of the contact, relaxed in r²SCAN+rVV10 by our DFT code, with 0.1 eV of Gaussian smearing, from a structure that the learned potential PET-MAD had chosen and relaxed. The free sheet's HSE06 band edges, with spin–orbit shifts from r²SCAN in VASP, are placed by the electrostatic potential at the sheet's innermost atoms. The values are the cells' weighted mean.", "check_against_measurements": {"summary": "Against published spectra of 18 monolayers on clean conductors (such as those of Bruix et al.), hole barriers were 0.20 eV off (root mean square, and 0.64 at worst), and the change from one channel to another 0.13 eV off, while three monolayer transistors' electron barriers (Xing et al. and Liu et al.) were 0.16 to 0.63 eV under the calculated ones. The change from one contact to another is much less sure: in those spectra it was 0.23 eV off, no better than predicting no change (0.20), and in devices, mostly of thicker flakes that were calculated as one sheet, it was 0.34 eV off against 0.42, a gain that rests on one laboratory's series, with only 5 of 14 large calculated changes measured at half their size or more. One more measured contact gave no result, as its relaxation didn't settle. A later comparison, with one spectrum each of MoSSe, WSSe, PtTe₂, phosphorene, arsenene and PbI₂ (such as that of Sakano et al.), was worse: their hole barriers were 0.38 eV off (0.73 for phosphorene), and a change of channel 0.41 eV, against 0.73 for predicting none. Beyond those, only the dichalcogenides of Mo and W, PtSe₂, InSe and GaSe were compared. The other properties, the metallic compounds and most of the other contacts weren't.", "properties": {"electron barrier": {"bar": "missed, with an error of 0.23 eV in a change of contact in spectra, against 0.20 for predicting no change, though it met the bar in devices and, over all the spectra, for a change of channel", "least_change_taken_as_resolved": "0.45 eV"}, "hole barrier": {"bar": "missed, with an error of 0.23 eV in a change of contact in spectra, against 0.20 for predicting no change, though it met the bar in devices and, over all the spectra, for a change of channel", "least_change_taken_as_resolved": "0.45 eV"}}, "failed": {"a barrier's change between two contacts, against spectra": "an error in a change of 0.23 eV, against a bar of 0.40 and 0.20 for predicting no change, though it beat that against devices"}}, "limits": "This is an ideal, clean and static contact to an undoped sheet, unlike a metal that is evaporated straight onto one. The free sheet's edges are moved rigidly, which leaves out the contact's screening of the gap and the mixing of their states. Barriers read from transistors can be far lower. Only pure Fe, Co and Ni have spin, and no charge density wave is looked for, though a contact's free top layer can relax into one. The sheet can shift one thin slab's work function by up to about 0.3 eV.", "caution": "Some of these results are doubtful; see the notes after them.", "definitions": "The electron barrier is the sheet's conduction edge less the Fermi level, and the hole barrier the Fermi level less its valence edge. The spacing is between the two facing planes of atoms. The work of separation parts the two without letting either relax.", "free_sheet": {"structure": "ZrSe₃ type", "lattice_A": [3.635, 5.155], "ionisation_energy_eV": 6.634, "electron_affinity_eV": 4.61}, "values": {"electron_barrier_eV": 0.008, "hole_barrier_eV": 2.015, "work_function_of_slab_underside_eV": 4.067, "vacuum_level_change_on_adding_sheet_eV": 0.64, "rigid_work_of_separation_J_per_m2": 6.761, "spacing_between_outer_planes_A": 1.453}, "cells": [{"contact_thickness": "8 planes", "contact_strains": [0.0147, -0.0036], "area_A2": 93.68, "weight": 0.5, "values": {"electron_barrier_eV": 0.008, "hole_barrier_eV": 2.016, "work_function_of_slab_underside_eV": 4.066, "vacuum_level_change_on_adding_sheet_eV": 0.641, "rigid_work_of_separation_J_per_m2": 6.751, "spacing_between_outer_planes_A": 1.453}, "largest_force_eV_per_A": 0.01, "structure_from_learned_potential": {"cell_A": [[-7.269, 5.155, 0.0], [-3.635, -10.31, 0.0], [0.0, 0.0, 28.65]], "symbols": ["Zr", "Zr", "S", "S", "S", "S", "S", "S", "Zr", "Zr", "S", "S", "S", "S", "S", "S", "Zr", "Zr", "S", "S", "S", "S", "S", "S", "Zr", "Zr", "S", "S", "S", "S", "S", "S", "Zr", "Zr", "S", "S", "S", "S", "S", "S", "Ti", "Ti", "Ti", "Ti", "Ti", "Ti", "Ti", "Ti", "Ti", "Ti", "Ti", "Ti", "Ti", "Ti", "Ti", "Ti", "Ti", "Ti", "Ti", "Ti", "Ti", "Ti", "Ti", "Ti", "Ti", "Ti", "Ti", "Ti", "Ti", "Ti", "Ti", "Ti", "Ti", "Ti", "Ti", "Ti", "Ti", "Ti", "Ti", "Ti", "Ti", "Ti", "Ti", "Ti", "Ti", "Ti", "Ti", "Ti"], "positions_A": [[-14.904, -8.33, 20.006], [-13.037, -5.714, 17.46], [-13.565, -6.835, 15.265], [-13.117, -7.286, 21.607], [-15.253, -4.267, 15.503], [-13.075, -4.197, 21.622], [-14.957, -5.726, 19.12], [-13.114, -3.175, 18.202], [-14.92, -3.153, 20.093], [-13.058, -0.744, 17.278], [-12.849, -2.286, 15.038], [-13.073, -2.126, 21.621], [-14.841, -0.019, 15.519], [-13.061, 0.925, 21.596], [-14.904, -0.622, 19.076], [-13.108, 1.95, 18.156], [-11.293, -8.321, 20.073], [-9.471, -5.882, 17.222], [-10.188, -7.29, 15.148], [-9.471, -7.295, 21.65], [-11.224, -4.579, 15.938], [-9.434, -4.204, 21.633], [-11.193, -5.76, 19.17], [-9.413, -3.22, 18.148], [-11.241, -3.165, 20.066], [-9.428, -0.784, 17.234], [-9.17, -2.275, 14.97], [-9.432, -2.134, 21.616], [-11.24, 0.303, 15.693], [-9.48, 0.952, 21.61], [-11.233, -0.623, 19.075], [-9.425, 2.003, 18.138], [-7.613, -3.191, 20.051], [-5.882, -0.544, 17.313], [-5.556, -2.105, 15.403], [-5.798, -2.159, 21.6], [-7.712, 0.257, 15.611], [-5.837, 0.943, 21.634], [-7.667, -0.605, 19.114], [-5.838, 1.987, 18.183], [-7.093, -1.636, 13.84], [-4.268, 2.974, 14.175], [-4.215, -3.277, 13.916], [-2.175, 0.572, 14.446], [-2.218, -5.188, 13.978], [0.388, -0.314, 13.78], [-8.317, -4.106, 13.498], [-6.507, 1.155, 13.665], [-5.689, -5.5, 13.738], [-4.334, -0.631, 13.574], [-3.7, -7.76, 13.508], [-1.519, -2.274, 13.398], [-8.575, -1.852, 11.675], [-6.758, 3.303, 11.675], [-6.152, -3.57, 11.675], [-4.334, 1.585, 11.675], [-3.729, -5.288, 11.675], [-1.911, -0.134, 11.675], [-10.206, -4.165, 11.339], [-8.389, 0.99, 11.339], [-7.783, -5.883, 11.339], [-5.966, -0.728, 11.339], [-5.36, -7.602, 11.339], [-3.542, -2.447, 11.339], [-3.217, -7.14, 9.46], [-1.4, -1.985, 9.46], [-8.063, -3.704, 9.46], [-6.246, 1.451, 9.46], [-5.64, -5.422, 9.46], [-3.823, -0.267, 9.46], [-1.214, 0.856, 9.039], [-3.031, -4.298, 9.039], [-6.06, 4.293, 9.039], [-7.877, -0.862, 9.039], [-3.637, 2.575, 9.039], [-5.454, -2.58, 9.039], [-5.128, -7.274, 7.359], [-3.311, -2.119, 7.359], [-9.975, -3.837, 7.359], [-8.157, 1.318, 7.359], [-7.552, -5.555, 7.359], [-5.734, -0.4, 7.359], [-3.125, 0.723, 7.0], [-4.942, -4.432, 7.0], [-0.702, -0.995, 7.0], [-2.519, -6.15, 7.0], [-5.548, 2.441, 7.0], [-7.365, -2.714, 7.0]]}, "structure_after_dft": {"cell_A": [[-7.269, 5.155, 0.0], [-3.635, -10.31, 0.0], [0.0, 0.0, 28.65]], "symbols": ["Zr", "Zr", "S", "S", "S", "S", "S", "S", "Zr", "Zr", "S", "S", "S", "S", "S", "S", "Zr", "Zr", "S", "S", "S", "S", "S", "S", "Zr", "Zr", "S", "S", "S", "S", "S", "S", "Zr", "Zr", "S", "S", "S", "S", "S", "S", "Ti", "Ti", "Ti", "Ti", "Ti", "Ti", "Ti", "Ti", "Ti", "Ti", "Ti", "Ti", "Ti", "Ti", "Ti", "Ti", "Ti", "Ti", "Ti", "Ti", "Ti", "Ti", "Ti", "Ti", "Ti", "Ti", "Ti", "Ti", "Ti", "Ti", "Ti", "Ti", "Ti", "Ti", "Ti", "Ti", "Ti", "Ti", "Ti", "Ti", "Ti", "Ti", "Ti", "Ti", "Ti", "Ti", "Ti", "Ti"], "positions_A": [[-14.808, -8.278, 19.997], [-13.002, -5.659, 17.342], [-13.482, -6.893, 15.154], [-13.018, -7.25, 21.611], [-14.817, -4.302, 15.824], [-12.949, -4.154, 21.62], [-14.838, -5.691, 19.176], [-12.99, -3.134, 18.207], [-14.797, -3.107, 20.1], [-12.944, -0.711, 17.226], [-12.575, -2.282, 15.033], [-12.946, -2.081, 21.625], [-14.672, 0.056, 15.53], [-12.968, 0.989, 21.59], [-14.754, -0.562, 19.114], [-12.988, 2.025, 18.149], [-11.192, -8.266, 20.066], [-9.331, -5.797, 17.289], [-9.71, -7.323, 15.284], [-9.364, -7.236, 21.646], [-11.109, -4.715, 15.925], [-9.316, -4.159, 21.601], [-11.138, -5.713, 19.172], [-9.312, -3.14, 18.149], [-11.126, -3.12, 20.041], [-9.371, -0.617, 17.221], [-9.137, -2.154, 15.09], [-9.318, -2.087, 21.603], [-11.223, 0.426, 15.671], [-9.377, 0.987, 21.595], [-11.152, -0.561, 19.097], [-9.33, 2.051, 18.128], [-7.504, -3.121, 20.018], [-5.714, -0.452, 17.324], [-5.627, -1.953, 15.386], [-5.698, -2.095, 21.595], [-7.632, 0.454, 15.626], [-5.728, 1.0, 21.638], [-7.559, -0.534, 19.108], [-5.716, 2.052, 18.234], [-7.181, -1.423, 13.782], [-3.975, 2.889, 14.188], [-4.417, -3.127, 13.843], [-1.969, 0.591, 14.331], [-2.22, -5.018, 14.038], [0.605, -0.486, 13.812], [-8.157, -3.962, 13.572], [-6.622, 1.412, 13.628], [-5.546, -5.484, 13.748], [-4.283, -0.454, 13.712], [-3.485, -7.584, 13.418], [-1.559, -2.245, 13.207], [-8.575, -1.852, 11.625], [-6.758, 3.303, 11.625], [-6.152, -3.57, 11.625], [-4.334, 1.585, 11.625], [-3.729, -5.288, 11.625], [-1.911, -0.134, 11.625], [-10.206, -4.165, 11.358], [-8.389, 0.99, 11.358], [-7.783, -5.883, 11.358], [-5.966, -0.728, 11.358], [-5.36, -7.602, 11.358], [-3.542, -2.447, 11.358], [-3.217, -7.14, 9.456], [-1.4, -1.985, 9.456], [-8.063, -3.704, 9.456], [-6.246, 1.451, 9.456], [-5.64, -5.422, 9.456], [-3.823, -0.267, 9.456], [-1.214, 0.856, 9.093], [-3.031, -4.298, 9.093], [-6.06, 4.293, 9.093], [-7.877, -0.862, 9.093], [-3.637, 2.575, 9.093], [-5.454, -2.58, 9.093], [-5.128, -7.274, 7.346], [-3.311, -2.119, 7.346], [-9.975, -3.837, 7.346], [-8.157, 1.318, 7.346], [-7.552, -5.555, 7.346], [-5.734, -0.4, 7.346], [-3.125, 0.723, 6.98], [-4.942, -4.432, 6.98], [-0.702, -0.995, 6.98], [-2.519, -6.15, 6.98], [-5.548, 2.441, 6.98], [-7.365, -2.714, 6.98]]}}, {"contact_thickness": "10 planes", "contact_strains": [0.0147, -0.0036], "area_A2": 93.68, "weight": 0.5, "values": {"electron_barrier_eV": 0.009, "hole_barrier_eV": 2.015, "work_function_of_slab_underside_eV": 4.068, "vacuum_level_change_on_adding_sheet_eV": 0.638, "rigid_work_of_separation_J_per_m2": 6.771, "spacing_between_outer_planes_A": 1.453}, "largest_force_eV_per_A": 0.011, "structure_from_learned_potential": {"cell_A": [[-7.269, 5.155, 0.0], [-3.635, -10.31, 0.0], [0.0, 0.0, 30.887]], "symbols": ["Zr", "Zr", "S", "S", "S", "S", "S", "S", "Zr", "Zr", "S", "S", "S", "S", "S", "S", "Zr", "Zr", "S", "S", "S", "S", "S", "S", "Zr", "Zr", "S", "S", "S", "S", "S", "S", "Zr", "Zr", "S", "S", "S", "S", "S", "S", "Ti", "Ti", "Ti", "Ti", "Ti", "Ti", "Ti", "Ti", "Ti", "Ti", "Ti", "Ti", "Ti", "Ti", "Ti", "Ti", "Ti", "Ti", "Ti", "Ti", "Ti", "Ti", "Ti", "Ti", "Ti", "Ti", "Ti", "Ti", "Ti", "Ti", "Ti", "Ti", "Ti", "Ti", "Ti", "Ti", "Ti", "Ti", "Ti", "Ti", "Ti", "Ti", "Ti", "Ti", "Ti", "Ti", "Ti", "Ti", "Ti", "Ti", "Ti", "Ti", "Ti", "Ti", "Ti", "Ti", "Ti", "Ti", "Ti", "Ti"], "positions_A": [[-14.907, -8.304, 22.236], [-13.068, -5.687, 19.663], [-13.536, -6.848, 17.468], [-13.126, -7.274, 23.858], [-15.14, -4.266, 17.834], [-13.071, -4.188, 23.854], [-14.962, -5.704, 21.362], [-13.107, -3.155, 20.437], [-14.917, -3.136, 22.332], [-13.045, -0.734, 19.503], [-12.795, -2.284, 17.252], [-13.07, -2.117, 23.869], [-14.825, -0.033, 17.738], [-13.061, 0.938, 23.815], [-14.891, -0.604, 21.309], [-13.107, 1.974, 20.378], [-11.299, -8.292, 22.31], [-9.462, -5.872, 19.476], [-10.092, -7.289, 17.399], [-9.467, -7.276, 23.887], [-11.206, -4.595, 18.172], [-9.429, -4.194, 23.85], [-11.215, -5.737, 21.394], [-9.416, -3.194, 20.383], [-11.24, -3.147, 22.3], [-9.426, -0.75, 19.467], [-9.156, -2.254, 17.23], [-9.43, -2.123, 23.853], [-11.242, 0.333, 17.916], [-9.486, 0.963, 23.828], [-11.233, -0.599, 21.308], [-9.43, 2.031, 20.368], [-7.613, -3.168, 22.275], [-5.871, -0.524, 19.542], [-5.564, -2.068, 17.621], [-5.805, -2.145, 23.837], [-7.71, 0.305, 17.841], [-5.842, 0.962, 23.863], [-7.663, -0.579, 21.342], [-5.84, 2.005, 20.429], [-7.106, -1.599, 16.057], [-4.214, 2.937, 16.397], [-4.225, -3.241, 16.137], [-2.127, 0.57, 16.654], [-2.223, -5.169, 16.207], [0.434, -0.339, 16.012], [-8.29, -4.081, 15.735], [-6.546, 1.202, 15.869], [-5.662, -5.49, 15.972], [-4.347, -0.568, 15.846], [-3.652, -7.742, 15.73], [-1.528, -2.252, 15.572], [-8.575, -1.852, 13.882], [-6.758, 3.303, 13.882], [-6.152, -3.57, 13.882], [-4.334, 1.585, 13.882], [-3.729, -5.288, 13.882], [-1.911, -0.134, 13.882], [-10.206, -4.165, 13.556], [-8.389, 0.99, 13.556], [-7.783, -5.883, 13.556], [-5.966, -0.728, 13.556], [-5.36, -7.602, 13.556], [-3.542, -2.447, 13.556], [-3.217, -7.14, 11.694], [-1.4, -1.985, 11.694], [-8.063, -3.704, 11.694], [-6.246, 1.451, 11.694], [-5.64, -5.422, 11.694], [-3.823, -0.267, 11.694], [-1.214, 0.856, 11.299], [-3.031, -4.298, 11.299], [-6.06, 4.293, 11.299], [-7.877, -0.862, 11.299], [-3.637, 2.575, 11.299], [-5.454, -2.58, 11.299], [-5.128, -7.274, 9.463], [-3.311, -2.119, 9.463], [-9.975, -3.837, 9.463], [-8.157, 1.318, 9.463], [-7.552, -5.555, 9.463], [-5.734, -0.4, 9.463], [-3.125, 0.723, 9.03], [-4.942, -4.432, 9.03], [-0.702, -0.995, 9.03], [-2.519, -6.15, 9.03], [-5.548, 2.441, 9.03], [-7.365, -2.714, 9.03], [-7.04, -7.407, 7.363], [-5.223, -2.252, 7.363], [-4.617, -9.125, 7.363], [-2.8, -3.97, 7.363], [-9.463, -5.689, 7.363], [-7.646, -0.534, 7.363], [-5.036, 0.589, 7.0], [-6.854, -4.565, 7.0], [-2.613, -1.129, 7.0], [-4.431, -6.284, 7.0], [-7.46, 2.308, 7.0], [-9.277, -2.847, 7.0]]}, "structure_after_dft": {"cell_A": [[-7.269, 5.155, 0.0], [-3.635, -10.31, 0.0], [0.0, 0.0, 30.887]], "symbols": ["Zr", "Zr", "S", "S", "S", "S", "S", "S", "Zr", "Zr", "S", "S", "S", "S", "S", "S", "Zr", "Zr", "S", "S", "S", "S", "S", "S", "Zr", "Zr", "S", "S", "S", "S", "S", "S", "Zr", "Zr", "S", "S", "S", "S", "S", "S", "Ti", "Ti", "Ti", "Ti", "Ti", "Ti", "Ti", "Ti", "Ti", "Ti", "Ti", "Ti", "Ti", "Ti", "Ti", "Ti", "Ti", "Ti", "Ti", "Ti", "Ti", "Ti", "Ti", "Ti", "Ti", "Ti", "Ti", "Ti", "Ti", "Ti", "Ti", "Ti", "Ti", "Ti", "Ti", "Ti", "Ti", "Ti", "Ti", "Ti", "Ti", "Ti", "Ti", "Ti", "Ti", "Ti", "Ti", "Ti", "Ti", "Ti", "Ti", "Ti", "Ti", "Ti", "Ti", "Ti", "Ti", "Ti", "Ti", "Ti"], "positions_A": [[-14.796, -8.292, 22.22], [-12.993, -5.671, 19.562], [-13.461, -6.9, 17.372], [-13.006, -7.263, 23.834], [-14.807, -4.314, 18.052], [-12.938, -4.167, 23.843], [-14.827, -5.703, 21.399], [-12.978, -3.146, 20.431], [-14.786, -3.12, 22.324], [-12.931, -0.721, 19.449], [-12.574, -2.291, 17.256], [-12.934, -2.094, 23.848], [-14.665, 0.046, 17.754], [-12.955, 0.976, 23.812], [-14.745, -0.575, 21.337], [-12.977, 2.012, 20.372], [-11.181, -8.28, 22.288], [-9.323, -5.808, 19.513], [-9.702, -7.337, 17.51], [-9.354, -7.25, 23.87], [-11.101, -4.719, 18.152], [-9.305, -4.173, 23.823], [-11.128, -5.727, 21.395], [-9.299, -3.153, 20.372], [-11.115, -3.132, 22.263], [-9.363, -0.633, 19.441], [-9.136, -2.171, 17.305], [-9.307, -2.101, 23.827], [-11.21, 0.419, 17.897], [-9.366, 0.973, 23.817], [-11.14, -0.573, 21.321], [-9.319, 2.037, 20.348], [-7.493, -3.135, 22.242], [-5.702, -0.466, 19.548], [-5.606, -1.966, 17.608], [-5.685, -2.109, 23.818], [-7.621, 0.434, 17.846], [-5.718, 0.986, 23.86], [-7.548, -0.549, 21.33], [-5.705, 2.039, 20.457], [-7.166, -1.447, 16.012], [-3.97, 2.887, 16.405], [-4.397, -3.142, 16.062], [-1.962, 0.586, 16.55], [-2.212, -5.035, 16.257], [0.602, -0.5, 16.045], [-8.16, -3.979, 15.792], [-6.626, 1.409, 15.851], [-5.533, -5.482, 15.992], [-4.279, -0.455, 15.941], [-3.494, -7.592, 15.632], [-1.564, -2.257, 15.411], [-8.575, -1.852, 13.855], [-6.758, 3.303, 13.855], [-6.152, -3.57, 13.855], [-4.334, 1.585, 13.855], [-3.729, -5.288, 13.855], [-1.911, -0.134, 13.855], [-10.206, -4.165, 13.573], [-8.389, 0.99, 13.573], [-7.783, -5.883, 13.573], [-5.966, -0.728, 13.573], [-5.36, -7.602, 13.573], [-3.542, -2.447, 13.573], [-3.217, -7.14, 11.687], [-1.4, -1.985, 11.687], [-8.063, -3.704, 11.687], [-6.246, 1.451, 11.687], [-5.64, -5.422, 11.687], [-3.823, -0.267, 11.687], [-1.214, 0.856, 11.318], [-3.031, -4.298, 11.318], [-6.06, 4.293, 11.318], [-7.877, -0.862, 11.318], [-3.637, 2.575, 11.318], [-5.454, -2.58, 11.318], [-5.128, -7.274, 9.466], [-3.311, -2.119, 9.466], [-9.975, -3.837, 9.466], [-8.157, 1.318, 9.466], [-7.552, -5.555, 9.466], [-5.734, -0.4, 9.466], [-3.125, 0.723, 9.094], [-4.942, -4.432, 9.094], [-0.702, -0.995, 9.094], [-2.519, -6.15, 9.094], [-5.548, 2.441, 9.094], [-7.365, -2.714, 9.094], [-7.04, -7.407, 7.353], [-5.223, -2.252, 7.353], [-4.617, -9.125, 7.353], [-2.8, -3.97, 7.353], [-9.463, -5.689, 7.353], [-7.646, -0.534, 7.353], [-5.036, 0.589, 6.979], [-6.854, -4.565, 6.979], [-2.613, -1.129, 6.979], [-4.431, -6.284, 6.979], [-7.46, 2.308, 6.979], [-9.277, -2.847, 6.979]]}}], "notes_on_the_results": {"notes": ["in the first cell, the contact's top atoms have rearranged, by up to 1.00 Å over the learned potential's relaxation and DFT's, while the slab's underside was held flat, so the barriers and the step in the vacuum level include any change that this makes in the contact", "in the first cell, the atoms of the sheet's lowest plane lie from 1.03 to 1.93 Å over the contact's top plane, and the barriers are means over places that differ by up to 0.18 eV", "in the second cell, the contact's top atoms have rearranged, by up to 0.99 Å over the learned potential's relaxation and DFT's, while the slab's underside was held flat, so the barriers and the step in the vacuum level include any change that this makes in the contact", "in the second cell, the atoms of the sheet's lowest plane lie from 1.03 to 1.93 Å over the contact's top plane, and the barriers are means over places that differ by up to 0.18 eV", "in the slab's own method the sheet's conduction edge lies at −0.20 eV from the Fermi level, so with 0.1 eV of smearing electrons enter that band and hold the Fermi level there; the electron barrier uses HSE06's edge with its spin–orbit shift, which lies at +0.21 eV from that one", "a bond in the sheet has changed by over 10%, so the barriers only say where the free sheet's edges would lie"]}, "run_times": ["starting structure from the learned potential PET-MAD, 2 runs (88 to 100 atoms): 113 to 148 s each on 16 vCPUs (AMD EPYC, Intel Xeon).", "r²SCAN+rVV10 relaxation in our DFT code (88 atoms): 1,036 s on 16 vCPUs (AMD EPYC).", "r²SCAN+rVV10 single point in our DFT code, 2 runs (88 to 100 atoms): 99 to 300 s each on 60 vCPUs (AMD EPYC, Intel Xeon).", "r²SCAN+rVV10 single points on the whole and its two parts in our DFT code (88 atoms): 294 s on 16 vCPUs (Intel Xeon).", "r²SCAN+rVV10 relaxation in our DFT code (100 atoms): 658 s on 60 vCPUs (AMD EPYC).", "r²SCAN+rVV10 single points on the whole and its two parts in our DFT code (100 atoms): 145 s on 60 vCPUs (AMD EPYC)."]}